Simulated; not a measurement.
{"formula": "Ni2RuSe4", "space_group": "P-1", "property": "Mössbauer parameters", "of": {"nucleus": "99Ru"}, "method": {"name": "r²SCAN", "program": "dft", "known_error": "In our tests its isomer shifts missed 11 measured ones by 0.06 mm/s on average, of a range of 1.9."}, "notes": ["The parameters are for atoms at rest. Velocities are for the γ ray of 89.4 keV. The coupling is eQVzz, for the excited level's tabulated quadrupole moment Q of +231 mb (Stone, IAEA, INDC(NDS)-0833, 2021).", "The isomer shift is against Ru metal, from the density at the nucleus by a straight line that is fitted to the measured shifts of 11 sites. Four of those are complex ions, which we calculated in salts of our own choice. We haven't compared this nucleus's calculated couplings with measured ones.", "Where the asymmetry is near 1, the signs and Vzz's axis say little."], "values": {"sites": {"Ru": {"isomer_shift_mm_per_s": -0.57, "quadrupole_coupling_mm_per_s": 0.46, "Vzz_1e21_V_per_m2": 5.95, "asymmetry": 0.94, "Vzz_axis": "at 74° to its shortest bond (to Se)"}}}, "structure": {"cell": {"a": 3.865, "b": 5.971, "c": 6.055, "alpha": 63.09, "beta": 86.67, "gamma": 76.46}, "sites": [["Ni", "2i", 0.3499, 0.4606, 0.305], ["Ru", "1a", 0, 0, 0], ["Se", "2i", 0.0922, 0.7516, 0.4621], ["Se", "2i", 0.4101, 0.249, 0.0426]], "relaxed_in": "r²SCAN", "starting_structure": "a calculated one from the Alexandria database"}, "ground_state": {"method": "r²SCAN", "program": "dft", "energy_above_hull_meV_per_atom": 74, "magnetic_order": "none"}, "notes_on_the_results": {"notes": ["By Löwdin's projections, Ru's d orbitals hold 7.33 electrons, and dxy + dx²−y² − (dxz + dyz)/2 − dz² is +0.10, with z along the axis of Vzz. These counts move charge from anions to cations, so they compare only between sites with like neighbours, and to about 0.03 electron. A positive imbalance makes Vzz more positive, but uneven p orbitals, which aren't counted, often outweigh it."]}, "run_times": {"this_property": ["r²SCAN single point with electric field gradients, 2 runs (7 atoms): 33 s (1,683 k-points) and 58 s (3,528 k-points) on 16 vCPUs (AMD EPYC).", "r²SCAN single point (7 atoms, 819 k-points): 25 s on 16 vCPUs (AMD EPYC).", "Together these used 31 vCPU-minutes."]}}